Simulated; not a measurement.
{"formula": "La3YSe6", "space_group": "R-3", "property": "spin–orbit splittings at the band edges", "method": {"name": "r²SCAN with spin–orbit coupling", "program": "dft", "known_error": "In our tests on 11 semiconductors with no atom heavier than tellurium, r²SCAN's split-off energies were typically 5% under the measured ones (in Carrier and Wei, arXiv:cond-mat/0403409), while its gaps are usually too narrow, and its spin splittings have had only one test against measurement (Sakano et al., arXiv:1205.3005)."}, "notes": ["The bands, and so the gap, were made self-consistent with spin–orbit coupling, with no atom moved.", "The crystal has an inversion, which with time reversal keeps every level twofold, so no band's spins are split.", "Coordinates of k are in the reciprocal axes of the conventional cell.", "The remaining notes are on the crystal's structure and ground state.", "The gap in r²SCAN+rVV10 is typically 20 to 30% too narrow, by our tests."], "caution": "The crystal's structure or ground state is in some doubt; see the notes after the results.", "values": {"r²SCAN_gap_without_the_coupling_eV": 2.72, "r²SCAN_gap_with_the_coupling_eV": 2.62, "valence_top_at": "Γ", "conduction_bottom_at": "near k = (0.35, −0.17, 0.08)", "valence_spin_splitting_meV": 0, "valence_spin_splitting_coefficient_α_eV_Å": 0, "conduction_spin_splitting_meV": 0, "conduction_spin_splitting_coefficient_α_eV_Å": 0}, "structure": {"cell": {"a": 12.41, "c": 14.558}, "sites": [["La", "18f", 0.0499, 0.2709, 0.2002], ["Y", "3a", 0, 0, 0], ["Y", "3b", 0, 0, 0.5], ["Se", "18f", 0.022, 0.2067, 0.3984], ["Se", "18f", 0.032, 0.1927, 0.8815]], "relaxed_in": "r²SCAN+rVV10", "starting_structure": "a calculated one from the Alexandria database"}, "ground_state": {"method": "r²SCAN+rVV10", "program": "dft", "energy_above_hull_meV_per_atom": 79, "magnetic_order": "none"}, "notes_on_the_results": {"notes": ["Without the coupling, neither edge is a threefold level that lies clear of the other bands, so no split-off energy is given.", "The remaining notes are on the crystal's structure and ground state.", "The crystal lies 79 meV per atom above another structure of this formula, one built by analogy with a form of La₃LuSe₆, in space group Pnnm."]}, "run_times": {"this_property": ["r²SCAN single point, 2 runs (20 atoms): 20 s (3×3×3 k-mesh) and 36 s (54 k-points) on 4 vCPUs (AMD EPYC).", "r²SCAN single point with band energies, 2 runs (20 atoms, 3×3×3 k-mesh): 14 s (bands at 22 k-points) and 24 s (bands at 39 k-points) on 16 vCPUs (AMD EPYC).", "r²SCAN+SOC single point with band energies (20 atoms, 3×3×3 k-mesh, with a search for the band edges over many further k-points): 33 s on 16 vCPUs (AMD EPYC).", "Together these used 23 vCPU-minutes."]}}